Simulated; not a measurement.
{"formula": "ZrMnRh4Zn2", "space_group": "P4/mmm", "property": "orbital make-up of the electronic states", "method": {"name": "r²SCAN, with Löwdin's projections of the states", "program": "our DFT code", "known_error": "In our tests on 61 crystals, our DFT code and VASP agreed within 0.05 eV on a centre and 1 point on a share nine times in ten, but another choice of orbitals often changes a share by 10 to 60% of itself, and typically moves a centre by 0.1 eV, or by 0.3 for an early metal's d and 0.7 for a metal's p."}, "notes": ["Our DFT code projects the states on free atoms' orbitals, made orthogonal by Löwdin's method, and our own script averages over energy, so counts and shares are approximate.", "A shell's centre is the mean energy of the middle 80% of its filled states, over all its element's atoms, and its marks are the means around their 10% and 90% points. Its count includes its share of the bonds, so a formally empty shell has one too.", "In our tests against measurement (in arXiv:1505.05245 and arXiv:2007.11150), r²SCAN put the d states of Zn and Cd 1.6 to 3.2 eV too high.", "Energies are from the Fermi level, and states are counted down to −12 eV, or −17 for Zr 4d and Zn 3d. A shell may have gaps between its marks, so its centre is a mean and needn't be a level. Weight in a distant band can pull a mark far out, and the centre too.", "Densities of states are of both spins, and are converged to about 5%, except beside narrow peaks and in dips. Those at the Fermi level are averaged over about 0.1 eV, so beside a steep edge they take in its tail.", "The rest of the states lies in shells that aren't named, such as most elements' outer s, or in no orbital, as between the atoms. Most metals' empty p shells aren't projected on, so their neighbours' counts and shares take in part of that weight.", "The remaining notes are on the crystal's structure and ground state.", "r²SCAN can give a metal moments that are too large, or that the real one lacks, and can choose the wrong order."], "values": {"filled_shells": {"Zr 4d": {"electrons_per_atom": 3.0, "centre_eV": -2.99, "lower_mark_eV": -5.5, "upper_mark_eV": -0.9}, "Mn 3d": {"electrons_per_atom": 5.5, "centre_eV": -2.79, "lower_mark_eV": -4.4, "upper_mark_eV": -0.9}, "Rh 4d": {"electrons_per_atom": 8.5, "centre_eV": -2.45, "lower_mark_eV": -4.5, "upper_mark_eV": -0.9}, "Zn 3d": {"electrons_per_atom": 10.0, "centre_eV": -6.89, "lower_mark_eV": -7.0, "upper_mark_eV": -6.2}}, "states_at_the_fermi_level_per_eV_per_atom": 0.46, "mean_states_per_eV_per_atom_in_ranges_from_the_fermi_level": {"−1.5 to 0 eV": 0.94, "−0.3 to 0 eV": 0.48, "0 to 0.3 eV": 0.34, "0 to 1.5 eV": 0.36}, "shares_at_the_fermi_level_percent": {"Rh 4d": 67, "Mn 3d": 10, "Zr 4d": 6, "the rest": 17}, "states_at_the_fermi_level_per_eV_per_atom_of_its_element": {"Zr 4d": 0.24, "Mn 3d": 0.35, "Rh 4d": 0.61, "Zn 3d": 0.008}}, "structure": {"cell": {"a": 4.333, "c": 6.15}, "sites": [["Zr", "1a", 0, 0, 0], ["Mn", "1d", 0.5, 0.5, 0.5], ["Rh", "4i", 0, 0.5, 0.2606], ["Zn", "1b", 0, 0, 0.5], ["Zn", "1c", 0.5, 0.5, 0]], "relaxed_in": "r²SCAN", "starting_structure": "a calculated one from the Open Quantum Materials Database"}, "ground_state": {"method": "r²SCAN", "program": "our DFT code", "energy_above_hull_meV_per_atom": 0, "magnetic_order": "antiferromagnetic"}, "notes_on_the_results": {"notes": ["Within 1.5 eV of the Fermi level the density of states, per eV and atom and averaged over about 0.1 eV, is highest (1.54) at the lower end of that range. Within 1.5 eV of the Fermi level it is lowest (0.19) at +0.70 eV."]}, "run_times": {"this_property": ["Our DFT code, r²SCAN single point with density of states (16 atoms, 200 k-points, 1,500-point k-mesh for the density of states, spin-polarised): 63 s on 16 vCPUs (AMD EPYC)."]}}